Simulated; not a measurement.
{"formula": "SiC", "space_group": "P3m1", "property": "point defect", "of": {"defect": "As on Si's site", "site": ["Si", "1b", "1/3", "2/3", 0.6005]}, "method": {"name": "r²SCAN supercell at one k-point, searched from several starting structures in PBEsol, corrected for its size, and set against HSE06's band edges", "program": "VASP 6.6.1, with our DFT code for the band edges and the permittivity, and pydefect 0.10.1 for the correction", "known_error": "Twenty donors' levels were 0.15 eV from measured ones on average, but the seven deeper than 0.1 eV were 0.4 off and the worst 1.4; formation energies were 0.5 eV off for Schottky and Frenkel pairs, nearly all in halides, and a like calculation of neutral oxygen vacancies was 0.8 eV off."}, "notes": ["The remaining notes are on the crystal's structure and ground state.", "The gap in r²SCAN is typically 20 to 30% too narrow, by our tests."], "caution": "Some of these results are doubtful; see the notes after them.", "structure": {"cell": {"a": 3.078, "c": 12.593}, "sites": [["Si", "1a", 0, 0, 0], ["Si", "1a", 0, 0, 0.4005], ["Si", "1b", "1/3", "2/3", 0.2001], ["Si", "1b", "1/3", "2/3", 0.6005], ["Si", "1c", "2/3", "1/3", 0.8003], ["C", "1a", 0, 0, 0.15], ["C", "1a", 0, 0, 0.5509], ["C", "1b", "1/3", "2/3", 0.3505], ["C", "1b", "1/3", "2/3", 0.7505], ["C", "1c", "2/3", "1/3", 0.9503]], "relaxed_in": "r²SCAN", "starting_structure": "a calculated one from the Materials Project"}, "values": {"host_band_gap_eV": 2.63, "stable_charges": [1, 0], "transition_levels": [{"charges": "+1/0", "above_valence_band_eV": 2.58, "below_conduction_band_eV": 0.05, "kind": "shallow donor"}], "formation_energy_with_fermi_level_at_valence_band_top_eV": {"+1": 0.09, "0": 2.67}, "formation_energy_with_fermi_level_in_mid_gap_eV": 1.4, "growth_for_these_energies": {"favours_the_defect": "most", "chemical_potentials_from_elements_at_0_K_eV": {"As": 0.0, "Si": -0.6}, "in_equilibrium_with": ["elemental As", "elemental C"]}}, "measured": ["Measured on SiC (4H, P63mc): defect level below the conduction band 67 meV, or 0.067 eV (for As, donor, hexagonal site, Hall effect).", "Measured on SiC (4H, P63mc): defect level below the conduction band 127 meV (for As, donor, cubic site).", "Measured on SiC (4H, P63mc): defect level below the conduction band 67 meV (for As, donor, hexagonal site, Hall effect).", "Measured on SiC (4H, P63mc): defect level below the conduction band 66.8 meV (for As, donor, hexagonal site)."], "ground_state": {"method": "r²SCAN", "program": "our DFT code", "energy_above_hull_meV_per_atom": 0, "magnetic_order": "none"}, "notes_on_the_results": {"notes": ["Charges from +1 to −1 were calculated, in a supercell of 120 atoms whose images lie 10.7 Å apart. There, at one mean-value k-point, away from Γ, VASP relaxed twelve defect structures with PBEsol, and then, with r²SCAN, the best at each charge that the defect held. A relaxation stops, often at its first step in the second functional, once it is predicted to gain under 4 meV more in the first or 8 meV in the second, and that gain is counted. One that runs out of steps may have up to 50 meV left. The size correction (after Kumagai and Oba) uses a static permittivity of 9.8 to 10.2 by axis. Of three sites it is on the one that is lowest at a charge of +1, by 0.07 and 0.10 eV in PBEsol. Its other charges were started only there, and on another site its levels may differ. Of the five sites that Si has, only three were calculated.", "Aligned by the mean electrostatic potential, HSE06's valence-band top lies 0.49 eV below r²SCAN's, and its conduction-band bottom 0.02 eV above r²SCAN's, whose gap is 2.12 eV with the supercell's settings. Unless it is said below, a deep level stays put while those edges move, so its depth changes by that edge's shift.", "The level (+1/0) is shallow: no deeper state of its electron was found by a search that began in PBEsol, and a hydrogen-like model with a calculated band mass of 0.36 free-electron masses binds it by roughly 0.05 eV.", "At a charge of +1, it has 4 C at 1.93 Å, where Si had 4 C at 1.89 Å.", "At a charge of −1 the extra electrons spread widely from each of the search's usual starting structures that settled in PBEsol, whose conduction band lies too low. So four distorted starting structures were relaxed again at a k-point where that band lies 0.56 eV higher. None gave a settled structure with those electrons localised in the gap. A DX centre isn't ruled out.", "Only the nearest neighbours are listed, so longer bonds may be left out. HSE06 often makes so wide a gap too narrow, by a few tenths of an eV or, in the widest, by over 2 eV, so levels may lie further from one edge or both than is given, and one just inside the true gap may be missed. The edges' error also passes into the formation energies of charged states, and of those with a shallow or localised carrier.", "Another form of this crystal is 1 meV per atom lower, so this one may be unstable to a distortion that this supercell can't hold.", "The remaining notes are on the crystal's structure and ground state.", "Another structure of this formula is level with the crystal within the error of its estimate. The estimate rests on a stored DFT result in VASP's r²SCAN, shifted by a fit to the scale of our DFT code's r²SCAN. Only the shift depends on a structure that a learned potential relaxed."]}, "run_times": {"this_property": ["Our DFT code, r²SCAN single point (10 atoms, 144 k-points): 7 s on 4 vCPUs (AMD EPYC).", "Our DFT code, HSE06 single point with band energies (10 atoms, 144 k-points, bands at 1 k-point): 27 s on 16 vCPUs (AMD EPYC).", "Our DFT code, r²SCAN single point with band energies (10 atoms, 225 k-points, bands at 4 k-points): 5 s on 4 vCPUs (AMD EPYC).", "Our DFT code, r²SCAN DFPT Γ-point phonons, permittivity and Born charges with their ground state (10 atoms, 144 k-points, further k-points of its own for the field's response): 15 s on 16 vCPUs (AMD EPYC).", "pydefect, finite-size charge corrections, 11 runs: 2 to 3 s each on 4 vCPUs (AMD EPYC), summing to 30 s.", "Its runs, timed or not, include those on the perfect crystal, and any on an element, but not those behind its hull of competing phases."]}}